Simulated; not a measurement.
{"material": "amorphous SiO₂/largely crystalline HfO₂ with an oxide layer of 75% Al and 25% V", "family": "dipole layers between amorphous silica and largely crystalline hafnia", "design": {"dopant": "V", "codopant": "Al", "share": 75}, "added_cations_1e14_per_cm2": {"Al": 5.44, "V": 1.81}, "method": "Learned potentials made this structure. NEP89 quenched the two films, and PET-MAD relaxed them, and then, with every mass set to 25 u, melted the middle of the stack at 5000 K, held it at 3200 K for 4.5 ps, cooled it to 1400 K in 9 ps and then to 100 K, and relaxed it. r²SCAN at 500 eV (PAW, Γ point, dipole correction) then relaxed it for up to 12 steps, towards 0.12 eV/Å. Atoms tagged 0 stayed where the potentials put them, and those tagged 2 moved as one body. The undoped stacks' and crystalline oxides' values were calculated beforehand in the DFT code, with the same PAW files. A threshold shift is the vacuum step of a blank, which is the same stack with a layer of HfO₂, less this stack's.", "check_against_measurements": "This method missed its check: for six elements, differences between mean shifts were 0.32 V off, where 0.25 was allowed and predicting no change gives 0.44. That supports a large change's direction, and not its size. The other quantities are unchecked. Measured with Al alone, in other stacks: +40 mV for each 10¹⁴/cm² (Suarez-Segovia et al., IEEE Electron Device Letters), and +0.12 V for 0.56 nm of its oxide (Zheng et al., IEEE Transactions on Electron Devices, 2022). No measured shift was compared for V.", "limits": "There is no silicon channel, gate metal or fixed charge, and the layer was put at the interface by hand. The potentials have no explicit long-range electrostatics. PET-MAD's energies favour large dipoles more than r²SCAN's do, so it probably exaggerates differences between layers. The slab's free faces can set its gap. The melt's height is fixed by an assumed volume for each oxide, which the added thickness mostly repeats.", "note": "This is one small glass. Its step scatters from glass to glass by 0.6 to 1.2 V, depending on the layer, so only the mean of many is a prediction. A state's shares are as the DFT code divides it among the atoms, and another division would give other shares.", "zero_of_the_shifts": "The blank only adds HfO₂ to HfO₂, which should shift nothing, yet its vacuum step lies 0.26 ± 0.05 V from that of the stack with no layer, for an unknown cause. So the zero of these shifts is unsure by about that much, and those from the blank were mostly more negative than the measured ones.", "threshold_shift_of_all_cells_V": {"mean": 0.284, "standard_error": 0.077, "cells": 127, "mean_from_the_stack_with_no_layer": 0.555}, "r2SCAN": {"vacuum_step_hafnia_less_silica_eV": -0.85, "slab_gap_eV": 1.85, "highest_filled_state_shares": {"Si": 0.0, "O": 0.93, "Hf": 0.06, "V": 0.0, "Al": 0.0}, "lowest_empty_state_shares": {"Si": 0.02, "O": 0.29, "Hf": 0.0, "V": 0.68, "Al": 0.0}, "threshold_shift_V": -0.629, "largest_force_left_eV_per_angstrom": 0.09, "dopants": {"Al": {"effective_coordination_number": 4.12, "oxygen_bond_angstrom": 1.801, "share_of_its_oxygens_on_Si": 0.45, "share_of_its_oxygens_on_Hf": 0.6}, "V": {"effective_coordination_number": 3.97, "oxygen_bond_angstrom": 1.725, "share_of_its_oxygens_on_Si": 0.33, "share_of_its_oxygens_on_Hf": 0.56}}, "Si_O_Si_bridges": 40, "oxygens_on_one_Si": 16, "O_O_bonds": 0}, "structure_from_the_learned_potentials": {"cell_angstrom": [10.5, 10.5, 29.0], "elements": "Si O Si O O O O O O Si O O Si O O O Si O O O Si O O O Si O O O O O Si O Si Si Si Si Si Si O O O O O Si Si O O O Si O O Si O Si Si O O Si O Si O O O O Si O O O O O Si O O Hf O O O O O O O O Hf Hf O Hf O O Hf O O O O O O O O O Hf Hf Hf Hf Hf Hf Hf O Hf O O O O O Hf Hf Hf Hf O O O Hf O O O Hf O O O Hf O O O O O Hf Hf O O O O Hf O Hf O O V O O O Al Al V Al O O O O Al Al O O O O O O O Al", "tags": "0010100110000100011111110000010100001110001101101101011001100100011011102112212211121121212121122212121112211112112122112222112222121221121212211111111111111111111111", "positions_angstrom": [[4.132, 8.754, 6.044], [2.688, 8.373, 5.342], [9.969, 8.713, 13.512], [7.721, 10.191, 6.406], [7.641, 7.386, 12.752], [3.812, 10.216, 6.652], [1.936, 1.716, 6.163], [4.508, 2.441, 10.348], [3.317, 0.078, 15.178], [5.612, 3.394, 6.756], [0.353, 2.418, 8.253], [10.269, 0.332, 6.759], [8.254, 7.881, 8.58], [9.693, 2.832, 10.434], [8.756, 3.938, 8.015], [3.432, 5.638, 8.463], [9.342, 2.672, 8.846], [4.705, 0.169, 17.402], [1.581, 6.956, 12.209], [7.048, 2.965, 10.847], [3.04, 7.583, 11.852], [5.354, 4.891, 10.668], [8.28, 3.443, 13.479], [1.274, 6.09, 9.805], [0.407, 1.832, 6.714], [3.043, 1.366, 8.432], [9.001, 9.326, 8.563], [4.945, 4.82, 6.333], [0.233, 7.231, 5.664], [9.781, 8.506, 11.9], [9.237, 6.753, 6.102], [3.201, 7.779, 10.229], [8.638, 3.799, 6.388], [2.546, 6.866, 9.087], [3.883, 5.871, 6.908], [1.753, 7.31, 6.19], [0.756, 5.876, 11.316], [4.425, 2.494, 13.378], [3.839, 10.466, 10.545], [9.83, 2.774, 5.887], [2.514, 5.866, 6.012], [5.71, 3.415, 8.36], [0.296, 1.907, 12.824], [0.869, 0.455, 17.441], [7.04, 8.724, 6.186], [3.918, 3.837, 12.605], [0.569, 9.902, 13.813], [8.46, 1.379, 8.368], [5.716, 3.448, 10.007], [5.735, 9.808, 12.42], [4.424, 7.41, 6.932], [8.713, 7.314, 11.536], [5.634, 8.903, 5.382], [4.878, 5.099, 12.231], [7.432, 2.496, 12.427], [9.16, 6.843, 7.725], [8.917, 5.226, 5.675], [3.358, 1.4, 9.993], [7.99, 7.455, 10.1], [3.354, 1.25, 6.864], [6.888, 8.104, 7.708], [9.65, 5.984, 11.481], [7.098, 3.296, 6.091], [4.581, 2.198, 6.352], [8.854, 0.055, 7.518], [1.931, 1.901, 10.665], [6.0, 2.273, 13.157], [1.863, 7.658, 7.809], [6.045, 5.16, 13.311], [4.119, 6.515, 12.323], [4.231, 10.242, 12.123], [8.114, 7.74, 5.44], [9.013, 1.501, 23.603], [8.633, 3.482, 15.462], [5.52, 6.114, 19.001], [6.204, 1.498, 23.653], [9.014, 5.003, 23.601], [7.114, 2.33, 16.302], [1.274, 3.249, 21.842], [3.769, 8.499, 23.604], [7.728, 0.094, 17.676], [2.552, 1.46, 20.025], [4.743, 9.208, 15.845], [10.308, 10.248, 23.23], [1.102, 4.345, 11.801], [0.752, 4.651, 17.534], [3.764, 1.506, 23.599], [7.744, 8.468, 19.949], [7.641, 1.5, 22.13], [7.981, 1.467, 19.934], [3.805, 6.748, 21.645], [2.208, 10.233, 18.113], [9.02, 8.501, 23.604], [5.621, 8.007, 17.182], [10.404, 5.073, 19.322], [3.761, 5.003, 23.605], [6.203, 4.999, 23.655], [3.799, 3.256, 21.644], [3.574, 3.059, 19.473], [5.058, 6.75, 23.23], [6.363, 1.735, 18.277], [2.393, 5.001, 22.128], [8.778, 3.488, 19.441], [9.227, 6.758, 19.48], [3.678, 6.73, 19.564], [6.524, 3.25, 21.841], [10.311, 6.75, 23.226], [4.009, 2.718, 14.917], [9.142, 1.401, 15.171], [10.316, 0.838, 18.567], [5.082, 1.346, 19.803], [9.05, 3.248, 21.647], [3.396, 1.769, 16.456], [1.414, 8.145, 17.816], [7.641, 5.0, 22.13], [3.83, 10.266, 19.48], [9.053, 10.248, 21.646], [0.954, 5.0, 23.652], [7.994, 5.195, 20.122], [8.879, 10.177, 19.37], [0.954, 1.499, 23.657], [6.21, 8.501, 23.656], [6.527, 10.249, 21.838], [5.054, 3.25, 23.228], [7.014, 3.483, 18.677], [2.383, 6.415, 18.043], [6.529, 6.751, 21.844], [5.061, 10.248, 23.228], [1.277, 10.25, 21.842], [3.804, 10.246, 21.647], [5.06, 8.575, 19.575], [9.054, 6.751, 21.644], [10.454, 4.638, 15.564], [2.396, 8.501, 22.13], [2.39, 1.5, 22.131], [2.224, 3.357, 17.893], [2.95, 4.923, 20.076], [1.28, 6.752, 21.836], [1.38, 1.487, 16.326], [10.304, 3.248, 23.23], [10.217, 7.424, 14.384], [7.646, 8.5, 22.131], [0.961, 8.498, 23.653], [2.522, 8.427, 19.859], [0.639, 2.726, 11.431], [8.284, 1.132, 12.379], [2.694, 8.354, 16.033], [0.464, 9.629, 16.512], [1.772, 9.687, 15.186], [9.536, 0.782, 13.57], [6.345, 7.552, 18.631], [6.879, 6.426, 14.106], [10.276, 8.544, 19.121], [3.729, 1.139, 12.793], [7.869, 6.928, 18.035], [5.944, 7.897, 14.555], [7.689, 0.68, 15.952], [9.734, 6.274, 15.563], [9.537, 3.456, 17.535], [6.414, 10.283, 15.116], [8.07, 5.686, 15.234], [8.626, 9.585, 13.925], [10.486, 6.71, 17.135], [3.238, 9.001, 12.604], [4.623, 2.762, 17.762], [6.829, 9.216, 13.653]]}, "structure_after_r2SCAN": {"cell_angstrom": [10.5, 10.5, 29.0], "elements": "Si O Si O O O O O O Si O O Si O O O Si O O O Si O O O Si O O O O O Si O Si Si Si Si Si Si O O O O O Si Si O O O Si O O Si O Si Si O O Si O Si O O O O Si O O O O O Si O O Hf O O O O O O O O Hf Hf O Hf O O Hf O O O O O O O O O Hf Hf Hf Hf Hf Hf Hf O Hf O O O O O Hf Hf Hf Hf O O O Hf O O O Hf O O O Hf O O O O O Hf Hf O O O O Hf O Hf O O V O O O Al Al V Al O O O O Al Al O O O O O O O Al", "tags": "0010100110000100011111110000010100001110001101101101011001100100011011102112212211121121212121122212121112211112112122112222112222121221121212211111111111111111111111", "positions_angstrom": [[4.132, 8.754, 6.044], [2.688, 8.373, 5.342], [9.648, 8.73, 13.574], [7.721, 10.191, 6.406], [7.467, 7.236, 12.709], [3.812, 10.216, 6.652], [1.936, 1.716, 6.163], [4.571, 2.318, 10.331], [3.043, 0.094, 14.98], [5.612, 3.394, 6.756], [0.353, 2.418, 8.253], [10.269, 0.332, 6.759], [8.254, 7.881, 8.58], [9.708, 2.852, 10.432], [8.756, 3.938, 8.015], [3.432, 5.638, 8.463], [9.342, 2.672, 8.846], [4.305, 0.115, 17.241], [1.431, 7.045, 12.17], [7.064, 2.981, 10.779], [2.939, 7.557, 11.846], [5.268, 4.836, 10.649], [8.2, 3.439, 13.389], [1.262, 6.084, 9.789], [0.407, 1.832, 6.714], [3.043, 1.366, 8.432], [9.001, 9.326, 8.563], [4.945, 4.82, 6.333], [0.233, 7.231, 5.664], [9.536, 8.519, 11.96], [9.237, 6.753, 6.102], [3.178, 7.773, 10.236], [8.638, 3.799, 6.388], [2.546, 6.866, 9.087], [3.883, 5.871, 6.908], [1.753, 7.31, 6.19], [0.677, 5.918, 11.282], [4.366, 2.423, 13.282], [3.68, 10.4, 10.483], [9.83, 2.774, 5.887], [2.514, 5.866, 6.012], [5.71, 3.415, 8.36], [0.28, 1.97, 12.846], [0.457, 0.392, 17.387], [7.04, 8.724, 6.186], [3.781, 3.717, 12.483], [0.235, 9.961, 13.81], [8.46, 1.379, 8.368], [5.697, 3.415, 9.989], [5.672, 9.739, 12.23], [4.424, 7.41, 6.932], [8.571, 7.27, 11.536], [5.634, 8.903, 5.382], [4.717, 5.008, 12.188], [7.395, 2.475, 12.345], [9.16, 6.843, 7.725], [8.917, 5.226, 5.675], [3.327, 1.387, 9.991], [7.916, 7.443, 10.074], [3.354, 1.25, 6.864], [6.888, 8.104, 7.708], [9.576, 5.994, 11.418], [7.098, 3.296, 6.091], [4.581, 2.198, 6.352], [8.854, 0.055, 7.518], [1.933, 1.984, 10.661], [5.943, 2.224, 13.036], [1.863, 7.658, 7.809], [5.831, 5.054, 13.316], [3.909, 6.388, 12.296], [4.154, 10.173, 12.03], [8.114, 7.74, 5.44], [8.613, 1.403, 23.374], [8.347, 3.439, 15.422], [5.15, 6.005, 18.817], [5.804, 1.4, 23.425], [8.614, 4.905, 23.372], [6.816, 2.229, 16.093], [0.874, 3.152, 21.613], [3.369, 8.401, 23.376], [7.402, -0.003, 17.466], [2.182, 1.408, 19.808], [4.363, 9.182, 15.671], [9.908, 10.15, 23.001], [1.05, 4.406, 11.819], [0.51, 4.614, 17.415], [3.364, 1.408, 23.37], [7.321, 8.373, 19.716], [7.241, 1.402, 21.902], [7.561, 1.368, 19.732], [3.405, 6.651, 21.416], [1.767, 10.166, 18.069], [8.62, 8.404, 23.375], [5.163, 7.921, 17.012], [10.075, 4.954, 19.185], [3.361, 4.905, 23.376], [5.803, 4.901, 23.426], [3.399, 3.159, 21.416], [3.241, 2.963, 19.273], [4.658, 6.652, 23.001], [6.058, 1.656, 18.077], [1.992, 4.903, 21.9], [8.477, 3.383, 19.243], [8.855, 6.648, 19.225], [3.302, 6.622, 19.337], [6.124, 3.152, 21.612], [9.911, 6.652, 22.997], [3.917, 2.675, 14.803], [8.919, 1.389, 15.095], [9.917, 0.884, 18.48], [4.717, 1.286, 19.598], [8.65, 3.151, 21.418], [3.116, 1.759, 16.282], [1.025, 8.104, 17.709], [7.241, 4.902, 21.901], [3.483, 10.194, 19.288], [8.653, 10.15, 21.417], [0.554, 4.903, 23.423], [7.638, 5.095, 19.88], [8.5, 10.073, 19.188], [0.554, 1.401, 23.429], [5.81, 8.404, 23.427], [6.127, 10.151, 21.609], [4.653, 3.152, 22.999], [6.762, 3.394, 18.386], [2.008, 6.312, 17.787], [6.129, 6.653, 21.615], [4.661, 10.15, 23.0], [0.877, 10.152, 21.613], [3.404, 10.149, 21.418], [4.654, 8.486, 19.389], [8.654, 6.654, 21.415], [10.254, 4.661, 15.486], [1.996, 8.403, 21.902], [1.99, 1.403, 21.902], [1.905, 3.166, 17.596], [2.535, 4.815, 19.818], [0.88, 6.654, 21.607], [1.088, 1.168, 16.093], [9.904, 3.151, 23.002], [9.957, 7.44, 14.42], [7.245, 8.402, 21.903], [0.56, 8.401, 23.424], [2.126, 8.283, 19.631], [0.635, 2.779, 11.449], [8.266, 1.118, 12.279], [2.284, 8.474, 15.993], [-0.027, 9.557, 16.514], [1.402, 9.91, 15.237], [9.463, 0.86, 13.52], [5.948, 7.459, 18.43], [6.641, 6.359, 14.057], [9.879, 8.492, 19.042], [3.689, 1.07, 12.701], [7.455, 6.873, 17.8], [5.68, 7.825, 14.436], [7.426, 0.583, 15.741], [9.437, 6.236, 15.524], [9.282, 3.38, 17.353], [6.036, 10.262, 14.981], [7.803, 5.615, 15.201], [8.29, 9.549, 13.999], [10.029, 6.652, 17.165], [3.208, 8.948, 12.61], [4.338, 2.726, 17.582], [6.561, 9.159, 13.607]]}, "run_times": ["melt and quench of 2 cells with the learned potential PET-MAD, 64 runs (166 atoms): 2,394 to 5,449 s each on 4 vCPUs (AMD EPYC, Intel Xeon).", "r²SCAN relaxation, 128 runs (166 atoms): 111 to 646 s each on 16 vCPUs (AMD EPYC, Intel Xeon).", "HSE06 single point, 4 runs (166 atoms): 408 to 1,117 s each on 16 vCPUs (AMD EPYC, Intel Xeon)."]}